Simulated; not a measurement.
{"formula": "Ba3SrCa2Te6", "space_group": "C2/m", "property": "surface energy and band edges", "of": {"face": "(1 1 -2)", "termination": "Ba3SrCa2Te6, with Ba3SrCa2Te6 at 3.37 Å beneath it as cut"}, "method": {"name": "r²SCAN+rVV10 on a slab, with HSE06 for the band edges that are marked so", "program": "dft", "known_error": "In our tests on ten faces, ionisation energies were on average 0.4 eV off in HSE06 and 0.8 in r²SCAN, and up to 1.1 and 1.7 too low (MgO), and seven faces' affinities 0.3 and 0.4 eV off on average, and up to 0.9 and 1.2; the surface energy is untested."}, "notes": ["The cut breaks 4.4 Ba–Te (3.43 to 3.49 Å), 2.9 Ca–Te (3.25 to 3.26 Å) and 1.5 Sr–Te (3.31 Å) bonds per nm², for the two new faces together.", "The slab is bare and stoichiometric. A learned potential (PET-OMat) chose its cut and starting positions, from which r²SCAN+rVV10 relaxed it, with its middle held. A reconstruction may have been missed.", "The remaining notes are on the crystal's structure and ground state.", "The gap in r²SCAN+rVV10 is typically 20 to 30% too narrow, by our tests.", "With spin–orbit coupling a gap in r²SCAN+rVV10 is usually too narrow, so it needn't be nearer the real one than the gap without."], "values": {"surface_energy_J_per_m2": 0.4, "ionisation_energy_eV": 4.57, "electron_affinity_eV": 2.74, "ionisation_energy_hse06_eV": 4.76, "electron_affinity_hse06_eV": 2.55, "gap_at_face_eV": 1.83, "tensile_surface_stress_averaged_over_directions_N_per_m": 0.6, "outer_atoms_move_out_from_slab_middle_A": {"Te": {"least": -0.02, "greatest": 0.12}, "Ca": -0.23, "Ba": 0.01, "Sr": -0.07}}, "structure": {"cell": {"a": 20.774, "b": 4.76, "c": 9.539, "beta": 103.43}, "sites": [["Ba", "2a", 0, 0, 0], ["Ba", "4i", 0.3341, 0, 0.6678], ["Sr", "2c", 0, 0, 0.5], ["Ca", "4i", 0.3321, 0, 0.165], ["Te", "4i", 0.1645, 0, 0.5994], ["Te", "4i", 0.1722, 0, 0.0693], ["Te", "4i", 0.4934, 0, 0.2552]], "relaxed_in": "r²SCAN+rVV10", "starting_structure": "a calculated one from the Alexandria database", "slab": {"atoms": 72, "thickness_A": 20.2, "surface_cell": {"a": 10.66, "b": 13.48, "gamma": 71.5}}}, "ground_state": {"method": "r²SCAN+rVV10", "program": "dft", "energy_above_hull_meV_per_atom": 23, "magnetic_order": "none"}, "notes_on_the_results": {"notes": ["The values leave out spin–orbit coupling, which takes the crystal's gap from 1.83 to 1.58 eV, and can move both band edges."]}, "run_times": {"this_property": ["The learned potential PET-OMat, first guess at the structure, which DFT may not use (12 atoms): 7 s on 4 vCPUs (Intel Xeon).", "The learned potential PET-OMat, screening and relaxations of candidate slabs, 3 runs (at most 128 atoms): from 45 s (1 face) to 5.7 min (16 faces) on 16 vCPUs, summing to 7.3 min.", "r²SCAN+rVV10 relaxation in a fixed cell, 8 runs (cell with vacuum): from 19 s (24 atoms, 8 k-points, 4 steps) to 6.4 min (96 atoms, 4 k-points, 5 steps) on 16 vCPUs, summing to 15 min.", "r²SCAN+rVV10 single point, 13 runs (cell with vacuum): from 13 s (24 atoms, 15 k-points) to 4.5 min (96 atoms, 4 k-points) on 16 vCPUs, summing to 16 min.", "r²SCAN+rVV10 single point, 4 runs: from 18 s (12 atoms, 44 k-points) to 44 s (24 atoms, 6 k-points, cell with vacuum) on 4 vCPUs, summing to 1.8 min.", "r²SCAN+rVV10 single point with band energies, 4 runs (cell with vacuum): from 37 s (36 atoms, 15 k-points, bands at 18 k-points) to 8.2 min (96 atoms, 4 k-points, bands at 14 k-points) on 16 vCPUs (AMD EPYC), summing to 19 min.", "r²SCAN+rVV10 single point with band energies, 2 runs (12 atoms, bands at 1 k-point): 15 s (25 k-points) and 17 s (30 k-points) on 4 vCPUs (Intel Xeon).", "HSE06 single point with band energies (12 atoms, 30 k-points, bands at 3 k-points): 18 s on 32 vCPUs (AMD EPYC).", "HSE06 single point, 4 runs (cell with vacuum): from 61 s (24 atoms, 6 k-points) to 2.2 min (60 atoms, 1 k-point) on 16 vCPUs, summing to 6.7 min.", "Together these used 17 vCPU-hours.", "These runs were for 4 cuts of its faces together."]}}